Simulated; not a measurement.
{"formula": "LaIrSb2", "space_group": "Cmmm", "property": "Mössbauer parameters", "of": {"nucleus": "193Ir"}, "method": {"name": "r²SCAN+rVV10", "program": "dft", "known_error": "These runs use's own PAW data, which differ from the ground state's."}, "notes": ["Spin–orbit coupling is left out, which can move the gradients at and beside Ir and Sb. In our tests it moved some heavy elements' by next to nothing, and Bi's in Bi₂Se₃ by over half."], "structure": {"cell": {"a": 5.858, "b": 7.995, "c": 4.306}, "sites": [["La", "2a", 0, 0, 0], ["Ir", "2b", 0.5, 0, 0], ["Sb", "4j", 0, 0.3045, 0.5]], "relaxed_in": "r²SCAN+rVV10", "starting_structure": "a calculated one from the Alexandria database"}, "values": {"sites": {"Ir": {"isomer_shift_mm_per_s": 0.08, "quadrupole_splitting_mm_per_s": 5.9, "Vzz_1e21_V_per_m2": 37.2, "asymmetry": 0.4, "Vzz_axis": "along a (towards a neighbouring La)"}}}, "ground_state": {"method": "r²SCAN+rVV10", "program": "dft", "energy_above_hull_meV_per_atom": 99, "magnetic_order": "none"}, "notes_on_the_results": {"notes": ["The parameters are for atoms at rest. Velocities are for the γ ray of 73 keV. The splitting has the sign of eQVzz, for the ground level's tabulated quadrupole moment Q of +751 mb (Stone, IAEA, INDC(NDS)-0833, 2021).", "By Löwdin's projections in the DFT code, Ir's d orbitals hold 8.24 electrons, and dxy + dx²−y² − (dxz + dyz)/2 − dz² is −0.20, with z along the axis of Vzz. These counts move charge from anions to cations, so they compare only between sites with like neighbours, and to about 0.03 electron. A positive imbalance makes Vzz more positive, but uneven p orbitals, which aren't counted, often outweigh it.", "The isomer shift is against Ir metal, from the density at the nucleus by a straight line that is fitted to the measured shifts of 7 sites. So few sites make the known error itself unsure, and five of them are complex ions, which we calculated in salts of our own choice."]}, "run_times": {"this_property": ["r²SCAN+rVV10 single point with electric field gradients (4 atoms, 10,108 k-points): 2.7 min on 4 vCPUs (Intel Xeon).", "r²SCAN+rVV10 single point with electric field gradients on a coarser k-mesh as a check (4 atoms, 3,920 k-points): 44 s on 4 vCPUs (Intel Xeon).", "r²SCAN+rVV10 single point (4 atoms, 2,112 k-points): 9 s on 16 vCPUs (AMD EPYC).", "Together these used 16 vCPU-minutes."]}}